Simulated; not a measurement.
{"formula": "Hf2MnAg", "space_group": "P4/mmm", "property": "optical response and colour of a metal", "method": {"name": "r²SCAN", "program": "dft", "known_error": "In our tests on 21 metals, its reflectance near 633 nm missed the measured one by 4 percentage points in the median, but by 19 to 28 in copper, TiN and AuAl₂, and in an earlier test by 38 in VN."}, "notes": ["The spectrum is that of independent particles, without local fields or spin–orbit coupling. The free electrons' damping isn't calculated, but taken as 0.1 eV. The transitions between bands are smeared by 0.1 eV, and their lifetimes, which would smooth peaks and dips, are left out.", "A reflectance is a flat surface's at normal incidence, and the colour is that of its mirror reflection in daylight. They and ε are means over polarisations. The film is free-standing and has that mean ε, and the sunlight is AM1.5G. The sphere is far smaller than the wavelength, and a value for a range is a mean over photon energy. The dip is the lowest clear local minimum from 390 to 750 nm, and its place is only rough.", "r²SCAN puts the filled d bands of Ag too high, so any transitions from them begin too low, in a true metal by some tenths of an eV.", "The lowest plasmon is taken as the first energy at which ε₁ rises through zero with an ε₂ under 2, or under 5 if that zero is sharp. The strongest peak of energy loss can lie far higher. Over 8 eV ε₁ often grazes zero, so the plasmon can be many eV wide, and another zero could have counted. Its energy hasn't been tested against measurement."], "structure": {"cell": {"a": 3.149, "c": 7.113}, "sites": [["Hf", "2g", 0, 0, 0.2149], ["Mn", "1c", 0.5, 0.5, 0], ["Ag", "1d", 0.5, 0.5, 0.5]], "relaxed_in": "r²SCAN", "starting_structure": "a calculated one from the Alexandria database"}, "values": {"unscreened_plasma_energy_of_free_electrons_eV": 3.97, "least_unscreened_plasma_energy_over_polarisations_eV": 3.91, "polarisation_of_plasmon_and_onset": "none, as they are those of the mean ε", "lowest_plasmon_eV": 13.18, "interband_onset_eV": null, "reflectance_percent": {"450 nm": 49, "550 nm": 50, "633 nm": 47, "650 nm": 48}, "permittivity_at_633_nm": {"ε1": 5.7, "ε2": 18}, "dip_in_reflectance": {"wavelength_nm": 610, "reflectance_percent": 47}, "interband_ε2": {"0.5 eV": 58, "0.75 eV": 35, "1 eV": 21, "1.25 eV": 16, "1.5 eV": 20, "2 eV": 17, "3 eV": 20, "5 eV": 9.2}, "colour_CIELAB": {"L*": 76, "a*": -2, "b*": 0, "C*": 2}, "sunlight_absorbed_by_an_opaque_piece_percent": 46, "daylight_through_a_10_nm_film_percent": 23, "width_of_hyperbolic_range_eV": 0.0, "absorption_of_a_small_sphere_in_water_um2_per_um3": {"400 to 700 nm": 12, "700 to 1350 nm": 6.2}, "mean_interband_ε2_from_800_to_2500_nm": 27}, "ground_state": {"method": "r²SCAN", "program": "dft", "energy_above_hull_meV_per_atom": 110, "magnetic_order": "none"}, "notes_on_the_results": {"notes": ["The free electrons' plasma energy is 3.97 eV (4.0 across c and 3.9 along c). The mean ε₁ first rises through zero at 1.20 eV, but with an ε₂ of 18 that is too damped to count as a plasmon. The lowest zero that is sharp, or has little loss, is the plasmon at 13.18 eV.", "Up to 8 eV, the mean ε₂ of the transitions between bands has a local peak of 23 at 1.6 eV. It is already over 1 at 0.3 eV, the lowest energy that is looked at, so no onset is given. A clear window, in which it stays under 1 just above the plasmon, is looked for only where the plasmon lies under 5 eV.", "At 633 nm, depending on the polarisation, it reflects 48% across c and 46% along c, a contrast of 3 points by the unrounded values.", "Between 0.5 and 5 eV, a small sphere of it in water absorbs with its most prominent peak at 1.24 eV, where its cross-section for each volume is 7.1 μm² per μm³ and ε is 3.4 + 14i for the polarisation that absorbs most. By 5 eV that cross-section has risen further, to 58. The sphere's plasmon needs ε₁ near −3.5 and a small ε₂.", "From 5.63 eV to 6.18 eV, ε₁ is negative for one polarisation and positive for another, and that is the widest of several such stretches. But to count as hyperbolic it has to be larger in size than ε₂ in both, and no such range is 0.05 eV wide. Within that stretch it comes nearest at 6.04 eV, where ε is −3.3 + 7.4i across c and 2.3 + 8.7i along c."]}, "run_times": {"this_property": ["r²SCAN single point with independent-particle optics (4 atoms, 784 k-points, 196-point k-mesh for the optics, 81 bands, k·p interpolation between the k-points): 34 s on 4 vCPUs (AMD EPYC)."]}}